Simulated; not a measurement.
{"formula": "Ge4TeSe3", "space_group": "Pmn2_1", "property": "infrared spectrum", "method": {"name": "r²SCAN+rVV10, from the harmonic vibrations at Γ and the Born charges, with the response to a field in r²SCAN", "program": "dft", "known_error": "In our tests of r²SCAN on 200 measured infrared and Raman lines of 41 crystals, half of the frequencies were within 1.6% and nine in ten within 7%, soft ones worst, but no intensity was compared with a measurement."}, "notes": ["By symmetry, the optical modes are 10A2, seen in Raman spectra alone; and 13A1 + 9B1 + 13B2, seen in both Raman and infrared spectra.", "Only a few kinds of bond are examined in naming a mode's motion, so it may also stretch others.", "The lines are at their harmonic, transverse frequencies, and a negative one is imaginary. Stability away from Γ wasn't calculated. Intensities are areas, averaged over directions and for a mole of the formula as it's written. A relative one has the largest as 100, and is null where symmetry forbids the line. Brackets give the direction of the field that is absorbed. Only the main shares of the kinetic energy are given.", "The values leave out spin–orbit coupling.", "The remaining notes are on the crystal's structure and ground state.", "Without spin–orbit coupling, a narrow gap in r²SCAN+rVV10 of a compound of Sb, Te, Hg or Tl can be too wide as well as too narrow."], "caution": "Some of these results are doubtful; see the notes after them.", "structure": {"cell": {"a": 11.43, "b": 5.817, "c": 5.823}, "sites": [["Ge", "2a", 0, 0.2087, 0], ["Ge", "2a", 0, 0.7597, 0.4687], ["Ge", "4b", 0.2452, 0.712, 0.9689], ["Te", "2a", 0, 0.2449, 0.5223], ["Se", "2a", 0, 0.7632, 0.0276], ["Se", "4b", 0.2495, 0.2698, 0.0242]], "relaxed_in": "r²SCAN+rVV10", "starting_structure": "a calculated one from the Alexandria database"}, "values": {"infrared_active_lines": 35, "strongest_line_cm-1": null, "as_calculated_for_the_unstable_structure": {"strongest_line_cm-1": 93, "its_intensity_km_per_mol": 948, "total_intensity_km_per_mol": 6385, "highest_polar_longitudinal_frequency_cm-1": 193, "lines": [{"frequency_cm-1": -59, "symmetry": "B1 (∥ a)", "relative_intensity": 71, "raman_active": true, "kinetic_energy": "Ge 71%, Se 28%", "motion": "stretches Ge–Se"}, {"frequency_cm-1": -47, "symmetry": "A2", "relative_intensity": null, "raman_active": true, "kinetic_energy": "Ge 85%, Se 15%", "motion": "stretches Ge–Se"}, {"frequency_cm-1": 47, "symmetry": "A1 (∥ c)", "relative_intensity": 0, "raman_active": true, "kinetic_energy": "Te 43%, Ge 41%, Se 16%"}, {"frequency_cm-1": 48, "symmetry": "B2 (∥ b)", "relative_intensity": 0, "raman_active": true, "kinetic_energy": "Ge 41%, Te 41%, Se 18%"}, {"frequency_cm-1": 49, "symmetry": "B1 (∥ a)", "relative_intensity": 5, "raman_active": true, "kinetic_energy": "Se 51%, Ge 47%"}, {"frequency_cm-1": 49, "symmetry": "A2", "relative_intensity": null, "raman_active": true, "kinetic_energy": "Se 48%, Ge 48%"}, {"frequency_cm-1": 62, "symmetry": "A2", "relative_intensity": null, "raman_active": true, "kinetic_energy": "Ge 46%, Te 35%, Se 19%"}, {"frequency_cm-1": 64, "symmetry": "A1 (∥ c)", "relative_intensity": 3, "raman_active": true, "kinetic_energy": "Ge 53%, Se 39%"}, {"frequency_cm-1": 66, "symmetry": "B2 (∥ b)", "relative_intensity": 0, "raman_active": true, "kinetic_energy": "Ge 48%, Te 27%, Se 26%"}, {"frequency_cm-1": 69, "symmetry": "A1 (∥ c)", "relative_intensity": 0, "raman_active": true, "kinetic_energy": "Ge 50%, Se 28%, Te 23%"}, {"frequency_cm-1": 73, "symmetry": "A2", "relative_intensity": null, "raman_active": true, "kinetic_energy": "Se 81%, Ge 19%"}, {"frequency_cm-1": 75, "symmetry": "B2 (∥ b)", "relative_intensity": 0, "raman_active": true, "kinetic_energy": "Ge 48%, Se 39%"}, {"frequency_cm-1": 80, "symmetry": "B2 (∥ b)", "relative_intensity": 1, "raman_active": true, "kinetic_energy": "Ge 50%, Se 34%, Te 17%"}, {"frequency_cm-1": 81, "symmetry": "B1 (∥ a)", "relative_intensity": 98, "raman_active": true, "kinetic_energy": "Se 36%, Ge 33%, Te 31%"}, {"frequency_cm-1": 82, "symmetry": "A2", "relative_intensity": null, "raman_active": true, "kinetic_energy": "Ge 53%, Se 45%"}, {"frequency_cm-1": 86, "symmetry": "A2", "relative_intensity": null, "raman_active": true, "kinetic_energy": "Se 51%, Ge 47%", "motion": "stretches Ge–Se"}, {"frequency_cm-1": 87, "symmetry": "A1 (∥ c)", "relative_intensity": 0, "raman_active": true, "kinetic_energy": "Ge 49%, Se 32%, Te 19%"}, {"frequency_cm-1": 87, "symmetry": "B1 (∥ a)", "relative_intensity": 14, "raman_active": true, "kinetic_energy": "Ge 94%", "motion": "stretches Ge–Se"}, {"frequency_cm-1": 92, "symmetry": "A1 (∥ c)", "relative_intensity": 0, "raman_active": true, "kinetic_energy": "Ge 56%, Se 36%"}, {"frequency_cm-1": 93, "symmetry": "B1 (∥ a)", "relative_intensity": 100, "raman_active": true, "kinetic_energy": "Ge 53%, Se 43%"}, {"frequency_cm-1": 98, "symmetry": "A2", "relative_intensity": null, "raman_active": true, "kinetic_energy": "Ge 72%, Te 27%"}, {"frequency_cm-1": 99, "symmetry": "B2 (∥ b)", "relative_intensity": 9, "raman_active": true, "kinetic_energy": "Se 46%, Ge 43%"}, {"frequency_cm-1": 100, "symmetry": "B1 (∥ a)", "relative_intensity": 5, "raman_active": true, "kinetic_energy": "Se 54%, Ge 45%"}, {"frequency_cm-1": 104, "symmetry": "B2 (∥ b)", "relative_intensity": 25, "raman_active": true, "kinetic_energy": "Ge 49%, Se 45%"}, {"frequency_cm-1": 105, "symmetry": "A1 (∥ c)", "relative_intensity": 0, "raman_active": true, "kinetic_energy": "Ge 53%, Te 37%"}, {"frequency_cm-1": 107, "symmetry": "B2 (∥ b)", "relative_intensity": 54, "raman_active": true, "kinetic_energy": "Ge 55%, Te 28%, Se 17%"}, {"frequency_cm-1": 113, "symmetry": "A1 (∥ c)", "relative_intensity": 25, "raman_active": true, "kinetic_energy": "Ge 67%, Se 17%, Te 16%"}, {"frequency_cm-1": 122, "symmetry": "A1 (∥ c)", "relative_intensity": 14, "raman_active": true, "kinetic_energy": "Se 78%, Ge 20%", "motion": "stretches Ge–Se"}, {"frequency_cm-1": 124, "symmetry": "A1 (∥ c)", "relative_intensity": 20, "raman_active": true, "kinetic_energy": "Se 61%, Ge 38%", "motion": "stretches Ge–Se"}, {"frequency_cm-1": 125, "symmetry": "B1 (∥ a)", "relative_intensity": 0, "raman_active": true, "kinetic_energy": "Se 53%, Te 40%"}, {"frequency_cm-1": 127, "symmetry": "B2 (∥ b)", "relative_intensity": 12, "raman_active": true, "kinetic_energy": "Ge 50%, Se 25%, Te 24%"}, {"frequency_cm-1": 128, "symmetry": "A1 (∥ c)", "relative_intensity": 77, "raman_active": true, "kinetic_energy": "Ge 64%, Se 24%"}, {"frequency_cm-1": 131, "symmetry": "A2", "relative_intensity": null, "raman_active": true, "kinetic_energy": "Se 48%, Te 30%, Ge 22%"}, {"frequency_cm-1": 133, "symmetry": "A2", "relative_intensity": null, "raman_active": true, "kinetic_energy": "Se 50%, Ge 49%", "motion": "stretches Ge–Se"}, {"frequency_cm-1": 141, "symmetry": "B2 (∥ b)", "relative_intensity": 57, "raman_active": true, "kinetic_energy": "Ge 54%, Se 35%"}, {"frequency_cm-1": 144, "symmetry": "A1 (∥ c)", "relative_intensity": 4, "raman_active": true, "kinetic_energy": "Ge 53%, Se 37%"}, {"frequency_cm-1": 152, "symmetry": "B2 (∥ b)", "relative_intensity": 0, "raman_active": true, "kinetic_energy": "Se 50%, Ge 50%", "motion": "stretches Ge–Se"}, {"frequency_cm-1": 154, "symmetry": "A1 (∥ c)", "relative_intensity": 39, "raman_active": true, "kinetic_energy": "Ge 54%, Se 45%", "motion": "stretches Ge–Se"}, {"frequency_cm-1": 157, "symmetry": "A2", "relative_intensity": null, "raman_active": true, "kinetic_energy": "Ge 59%, Se 41%", "motion": "stretches Ge–Se"}, {"frequency_cm-1": 157, "symmetry": "B1 (∥ a)", "relative_intensity": 0, "raman_active": true, "kinetic_energy": "Ge 52%, Se 47%", "motion": "stretches Ge–Se"}, {"frequency_cm-1": 159, "symmetry": "B2 (∥ b)", "relative_intensity": 0, "raman_active": true, "kinetic_energy": "Ge 58%, Se 41%", "motion": "stretches Ge–Se"}, {"frequency_cm-1": 165, "symmetry": "B2 (∥ b)", "relative_intensity": 22, "raman_active": true, "kinetic_energy": "Ge 55%, Se 45%", "motion": "stretches Ge–Se"}, {"frequency_cm-1": 166, "symmetry": "A1 (∥ c)", "relative_intensity": 9, "raman_active": true, "kinetic_energy": "Ge 59%, Se 41%", "motion": "stretches Ge–Se"}, {"frequency_cm-1": 166, "symmetry": "B1 (∥ a)", "relative_intensity": 0, "raman_active": true, "kinetic_energy": "Ge 53%, Se 47%", "motion": "stretches Ge–Se"}, {"frequency_cm-1": 170, "symmetry": "B2 (∥ b)", "relative_intensity": 6, "raman_active": true, "kinetic_energy": "Ge 55%, Se 44%", "motion": "stretches Ge–Se"}]}}, "ground_state": {"method": "r²SCAN+rVV10", "program": "dft", "energy_above_hull_meV_per_atom": 69, "magnetic_order": "none"}, "notes_on_the_results": {"notes": ["The second strongest line, at 81 cm⁻¹, is 98% as strong as the strongest, so a small error could make them change places. No line or strength counts as a value, since the structure is unstable.", "The Born charges, as means over directions and each element's atoms, are 4.54 for Ge, −5.38 for Te and −4.26 for Se. A line's dipole needn't follow from the mean Born charges, since their principal values run from 2.77 to 6.82 for Ge and from −5.53 to −3.22 for Se.", "An imaginary frequency means that in r²SCAN+rVV10 the crystal would distort along that vibration. Moving the atoms along the vibration at 59i cm⁻¹ would lower the space group to Pc."]}, "run_times": {"this_property": ["r²SCAN+rVV10 finite-difference Γ-point phonons with their ground state (16 atoms, 100 k-points): 5.5 min on 16 vCPUs (AMD EPYC).", "r²SCAN DFPT permittivity and Born charges with their ground state (16 atoms, 100 k-points, 800-point k-mesh for the density and further k-points of its own for the field's response): 52 s on one H100 GPU.", "Together these used 87 vCPU-minutes and 52 s of an H100."]}}